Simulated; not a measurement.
{"formula": "C10H8BiCl3N2", "space_group": "P-1", "property": "relaxed structure and formation energy", "method": {"name": "r²SCAN+rVV10", "program": "our DFT code", "known_error": "On molecular and organic crystals with hydrogen in our tests, none with a Hubbard U, it put 14 formation energies 0.1 eV per atom below their measured enthalpies, and made volumes 5% too small, on average. Its competing phases and elements may have used any of our builds. Put on one zero, their energies agreed within 0.13 meV per atom in nine of ten, but about one magnetic run in fifty ended in another state."}, "notes": ["The values with spin–orbit coupling rest on a further run, with no atom moved. All the others leave it out. In our tests on six compounds, our DFT code and VASP differed by 0.01 eV per atom on average in the coupling's effect on the formation energy.", "The hull is built from a list of measured and predicted phases of these elements, in the same method. Most of those were relaxed by a learned potential and then loosely by DFT, which in a few left the potential's cell as it was.", "Without spin–orbit coupling, which lowers free atoms of Tl, Pb, Bi and Po, the cohesive energy is too high.", "The formation energy leaves out zero-point energy, which matters with so much hydrogen.", "An organic compound can lie far above the hull and still keep, since its bonds change only over high barriers.", "The groups are judged by their atoms' distances, and leave out bonds to metals.", "A label such as N1 counts that element's sites, in the structure's order.", "Our list of phases has no other structure of this formula, so none was compared."], "caution": "Some of these results are doubtful; see the notes after them.", "structure": {"cell": {"a": 8.138, "b": 8.661, "c": 9.724, "alpha": 65.48, "beta": 87.13, "gamma": 87.79}, "sites": [["N", "2i", 0.1612, 0.1221, 0.2186], ["N", "2i", 0.2503, 0.3104, 0.7627], ["H", "2i", -0.0143, 0.2631, 0.2794], ["H", "2i", 0.0921, 0.4002, 0.8867], ["H", "2i", 0.1817, 0.4714, 0.2822], ["H", "2i", 0.2882, 0.6034, 0.8998], ["H", "2i", 0.3523, -0.0079, 0.1629], ["H", "2i", 0.3644, 0.5703, 0.3584], ["H", "2i", 0.4237, 0.2371, 0.6381], ["H", "2i", 0.434, 0.8151, 0.8355], ["Bi", "2i", 0.0373, 0.0974, 0.7629], ["C", "2i", 0.1151, 0.2536, 0.2508], ["C", "2i", 0.2142, 0.4122, 0.8332], ["C", "2i", 0.2267, 0.3686, 0.2539], ["C", "2i", 0.3205, 0.1007, 0.1881], ["C", "2i", 0.3251, 0.5257, 0.84], ["C", "2i", 0.3937, 0.3477, 0.2229], ["C", "2i", 0.3995, 0.3199, 0.6957], ["C", "2i", 0.4392, 0.2103, 0.1882], ["C", "2i", 0.4822, 0.5353, 0.772], ["C", "2i", 0.4824, 0.5709, 0.3018], ["Cl", "2i", 0.1221, 0.6871, 0.4583], ["Cl", "2i", 0.1769, 0.8241, 0.0242], ["Cl", "2i", 0.235, 0.0039, 0.6001]], "relaxed_in": "r²SCAN+rVV10", "before_relaxation": {"source": "a measured one from the Crystallography Open Database", "space_group": "P-1", "cell": {"a": 8.198, "b": 8.639, "c": 9.773, "alpha": 66.75, "beta": 88.28, "gamma": 87.94}, "sites": [["N", "2i", 0.1613, 0.117, 0.2245], ["N", "2i", 0.2492, 0.3099, 0.7615], ["H", "2i", 0.004, 0.2634, 0.2781], ["H", "2i", 0.1151, 0.409, 0.8814], ["H", "2i", 0.1926, 0.4589, 0.2792], ["H", "2i", 0.3011, 0.5968, 0.8907], ["H", "2i", 0.3494, 0.003, 0.1679], ["H", "2i", 0.3854, 0.5685, 0.3535], ["H", "2i", 0.4188, 0.2505, 0.6425], ["H", "2i", 0.4525, 0.8147, 0.8304], ["Bi", "2i", 0.0356, 0.0962, 0.7667], ["C", "2i", 0.1157, 0.2485, 0.256], ["C", "2i", 0.2183, 0.4139, 0.8332], ["C", "2i", 0.2283, 0.3653, 0.2572], ["C", "2i", 0.3186, 0.0964, 0.192], ["C", "2i", 0.329, 0.5259, 0.8396], ["C", "2i", 0.3939, 0.3452, 0.2262], ["C", "2i", 0.3951, 0.3213, 0.6945], ["C", "2i", 0.4371, 0.2048, 0.1922], ["C", "2i", 0.483, 0.5363, 0.7712], ["C", "2i", 0.4872, 0.5707, 0.3038], ["Cl", "2i", 0.1189, 0.6906, 0.4495], ["Cl", "2i", 0.1754, 0.8195, 0.0224], ["Cl", "2i", 0.2232, 0.0032, 0.6052]]}}, "values": {"formation_energy_eV_per_atom": -0.204, "energy_above_hull_meV_per_atom": 218, "cohesive_energy_eV_per_atom": 4.86, "band_gap_eV": 2.7, "gap_is_direct": false, "least_direct_gap_eV": 2.72, "density_g_per_cm3": 2.51, "volume_Å3_per_atom": 12.97, "magnetic_order": "none", "formation_energy_with_spin_orbit_eV_per_atom": -0.186, "band_gap_with_spin_orbit_eV": 2.64, "least_direct_gap_with_spin_orbit_eV": 2.66, "covalent_groups_of_non_metals_per_formula_unit": {"C10H8N2": 1}, "dimensions_of_bonding": 1, "is_polar": false, "nearest_neighbours_Å": {"H–C": 1.08, "N–C": 1.34, "C–C": 1.38, "N–Bi": 2.49, "H–Cl": 2.51, "Bi–Cl": 2.54}, "neighbours": {"N1 and N2": "2 C at 1.34 Å (118 to 119° apart) and 1 Bi at 2.49 to 2.58 Å", "H1, H2, H3, H4, H5, H6, H7 and H8": "1 C at 1.08 to 1.09 Å", "Bi": "2 N at 2.49 and 2.58 Å and 4 Cl (2 at 2.54 to 2.56 and 2 at 2.91 to 2.92 Å)", "C1, C2, C4 and C7": "1 H at 1.08 to 1.09 Å, 1 N at 1.34 Å and 1 C at 1.38 Å (N–C–C 122 to 123°)", "C3, C5, C8 and C10": "1 H at 1.08 Å and 2 C at 1.38 to 1.40 Å (C–C–C 119 to 120°)", "C6 and C9": "3 C at 1.40 to 1.48 Å", "Cl1": "1 H at 2.51 Å (bonded to another atom) and 1 Bi at 2.56 Å", "Cl2": "4 H at 2.73 to 2.84 Å (bonded to other atoms) and 2 Bi at 2.91 and 2.92 Å (Bi–Cl–Bi 93°)", "Cl3": "1 Bi at 2.54 Å"}, "lowest_mixture_of_other_formulas": [{"formula": "NH4Cl", "space_group": "P-43m", "share_of_atoms": 0.5, "formation_energy_eV_per_atom": -0.706, "structure_is_from": "the Materials Project"}, {"formula": "C", "share_of_atoms": 0.417}, {"formula": "BiCl3", "space_group": "Cmc2_1", "share_of_atoms": 0.056, "formation_energy_eV_per_atom": -1.23, "structure_is_from": "our own calculations"}, {"formula": "Bi", "share_of_atoms": 0.028}], "energy_above_that_mixture_meV_per_atom": 218}, "measured": ["Measured at 100 K: a = 8.198 Å, b = 8.639 Å, c = 9.773 Å, α = 66.75°, β = 88.28° and γ = 87.94° (Sorg et al., Dalton transactions, 2018; COD 7046099). The relaxed volume is 2.0% smaller. In the measured cell, the relaxed fractional coordinates put every atom but H within 0.11 Å of its measured place, and every H within 0.21 Å. A measured place of H is often rough, above all where it was found with X-rays, which hardly see H and put it too near the atom that it is bonded to.", "Measured: volume 13.24 Å³/atom (100 K, diffraction)."], "notes_on_the_results": {"notes": ["DFT reaches this structure both by itself and after a learned potential has taken the relaxation's first steps. No distortion of lower symmetry was looked for, except any that an order of spins or orbitals brings, so the crystal may be unstable against one.", "Through its 2 N and 4 Cl, Bi shares an edge with 1 Bi. That count leaves out C.", "The strongest bonds, judged by their lengths, form chains, and the shortest contact between those is H–Cl at 2.51 Å. Between atoms other than H it is C–Cl at 3.35 Å.", "The formation energy is relative to N₂ molecules, H₂ molecules, rhombohedral Bi, graphite and Cl₂ molecules.", "No moments survive from a start with parallel spins.", "The band gap is indirect, from the zone-boundary point k = (0.5, 0.5, 0.5) to the zone-boundary point k = (0.5, 0.5, 0). The least direct gap lies at the zone-boundary point k = (0.5, 0.5, 0). Here k is in the reciprocal axes of the conventional cell.", "Spin–orbit coupling narrows the gap in r²SCAN+rVV10 little, if at all. In our tests on such compounds of Pb, Bi or Po, that gap was typically 20 to 30% narrower than HSE06's, which may itself be too wide."]}, "run_times": {"relaxation_and_ground_state": ["The learned potential PET-MAD, first guess at the structure, which DFT may not use (48 atoms): 23 s on 4 vCPUs (Intel Xeon).", "Our DFT code, r²SCAN+rVV10 single point, 3 runs (48 atoms): from 8 s (12 k-points) to 18 s (18 k-points, spin-polarised) on 16 vCPUs (AMD EPYC), summing to 43 s.", "Our DFT code, r²SCAN+rVV10 relaxation, 4 runs (48 atoms): from 15 s (3×3×3 k-mesh, 2 steps) to 38 s (18 k-points, 13 steps) on 16 vCPUs (AMD EPYC), summing to 1.8 min.", "Our DFT code, r²SCAN+rVV10 single point with band energies, 3 runs (48 atoms, 3×3×3 k-mesh): from 13 s (bands at 15 k-points) to 32 s (bands at 77 k-points) on 16 vCPUs (AMD EPYC), summing to 63 s.", "Our DFT code, r²SCAN+rVV10+SOC single point with band energies (48 atoms, 12 k-points, bands at 14 k-points): 31 s on 16 vCPUs (AMD EPYC).", "Together these used 67 vCPU-minutes."]}}